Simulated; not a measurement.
{"formula": "Ag2MgP2S6", "space_group": "C2/c", "property": "large polarons", "method": {"name": "r²SCAN+rVV10, by Fröhlich's model and Feynman's solution of it, from the band masses, the Born charges and the vibrations at Γ, with the response to a field in r²SCAN", "program": "dft", "known_error": "In our tests on six simple semiconductors and halides, the electrons' coupling lay within 20% of the value that follows from measurements in five (listed by Devreese, arXiv:cond-mat/0004497) and was half of it in CuCl (whose measured phonon we took from memory), and holes, edges of d or f bands and compounds of Pb, Bi or Po weren't tested."}, "notes": ["Masses are in electron masses, at the polar phonons' energy from each band edge, and α is the Fröhlich coupling. The model leaves out short-range forces, which can trap a carrier whatever its α.", "Here k is in the reciprocal vectors of the cell that is given.", "The remaining notes are on the crystal's structure and ground state.", "r²SCAN+rVV10 puts Cu's and Ag's filled d levels too high, so such a compound's gap is typically 0.6 to 1.1 eV too narrow, and can close."], "caution": "Some of these results are doubtful; see the notes after them.", "structure": {"cell": {"a": 6.327, "b": 10.947, "c": 13.342, "beta": 98.81}, "sites": [["Ag", "8f", 0.0412, 0.0821, 0.3651], ["Mg", "4e", 0, 0.4176, 0.25], ["P", "8f", 0.0302, 0.2507, 0.835], ["S", "8f", 0.0648, 0.4168, 0.6198], ["S", "8f", 0.1483, 0.1125, 0.618], ["S", "8f", 0.1508, 0.2768, 0.1226]], "relaxed_in": "r²SCAN+rVV10", "starting_structure": "a calculated one from the Alexandria database"}, "values": {"electron_frohlich_coupling": null, "electron_polaron_binding_meV": null, "electron_polaron_mass_m_e": null, "hole_frohlich_coupling": null, "hole_polaron_binding_meV": null, "hole_polaron_mass_m_e": null, "mean_longitudinal_polar_phonon_meV": null}, "ground_state": {"method": "r²SCAN+rVV10", "program": "dft", "energy_above_hull_meV_per_atom": 0, "magnetic_order": "none"}, "notes_on_the_results": {"notes": ["A polar vibration is so soft that the coupling depends on small errors in the forces. The lowest polar one lies at 25 cm⁻¹, and its kinetic energy is 56% Ag and 30% S. Adding (2.5 meV)² to the square of each vibration's energy changes the coupling by more than our limit of 8%.", "ε∞ is 5.81 and ε₀ is 10.4, and 1/ε∞ − 1/ε₀, as a mean over directions, is 0.0767. The longitudinal polar modes that screen most lie between 4 and 72 meV. One mean stands for them only roughly. Of all this, only ε∞ counts as a value.", "Electrons, at a point near k = (0, 0, 0.33): the conductivity mass is 0.35, and α uses ⟨√m⟩² = 0.46, over 2 bands. Summed over the polar modes, α is 2.36, and with a mean phonon of 12 meV the length √(ħ/2mω) is 26.0 Å. The polaron is bound by 29.6 meV, and its mass is 0.64. With the band's anisotropy, the coupling is taken to add to the polaron's mass as α = 2.90 would in a round band. The bands' mixing, which is left out, would make the polaron heavier. By direction and band, the masses run from about 0.23 to 6.2 or more, so one mass stands for them only roughly. None of these numbers for the electrons counts as a value, since they rest on that soft vibration.", "Holes, at a point near k = (0.62, 0, −0.41): the conductivity mass is 1.0, and α uses ⟨√m⟩² = 1.1. Summed over the polar modes, α is 3.11, and with a mean phonon of 14 meV the length √(ħ/2mω) is 16.3 Å. The polaron is bound by 44.0 meV, and its mass is 2.0. By direction and band, the masses run from about 0.56 to 2.0 or more, so one mass stands for them only roughly. Another valley at Γ, 0.14 eV further from the gap, is left out. None of these numbers for the holes counts as a value, since they rest on that soft vibration."]}, "run_times": {"this_property": ["r²SCAN+rVV10 finite-difference Γ-point phonons with their ground state (22 atoms, 32 k-points): 2.3 min on 16 vCPUs (AMD EPYC).", "r²SCAN DFPT permittivity and Born charges with their ground state (22 atoms, 32 k-points, further k-points of its own for the field's response): 35 s on 16 vCPUs (AMD EPYC).", "r²SCAN+rVV10 single point with band energies, 5 runs (22 atoms, 32 k-points): from 5 s (bands at 1 k-point) to 34 s (bands at 196 k-points) on 16 vCPUs, summing to 80 s.", "Together these used 67 vCPU-minutes."]}}